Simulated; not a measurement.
{"formula": "LiBaPrO3", "space_group": "P2_1/m", "property": "refractive index and optical absorption", "method": {"name": "r²SCAN by independent particles, moved to HSE06's gap, without excitons, local fields, phonons or spin–orbit coupling", "program": "our DFT code", "known_error": "We have no test with 4f electrons held in the core, and in our tests on 54 other crystals with direct gaps over 1.2 eV, it missed the refractive index measured below the gap by 3% on average."}, "notes": ["The 4f electrons of Pr are held in the core, so every transition from or to them is missing, and the real crystal can absorb light below these onsets.", "The remaining notes are on the crystal's structure and ground state.", "Pr is calculated as trivalent, with its 4f electrons held in the core, so their moment and levels are left out. Its PAW file is pslibrary's, regenerated with an added f projector that was set by agreement with VASP.", "Pr's filled 4f level can really lie above the anions' bands, and narrow the gap greatly.", "The gap in r²SCAN is usually too narrow, unless a real 4f level lies inside it."], "structure": {"cell": {"a": 7.406, "b": 3.59, "c": 7.626, "beta": 101.67}, "sites": [["Li", "2e", 0.0917, 0.25, 0.0775], ["Ba", "2e", 0.7268, 0.25, 0.1749], ["Pr", "2e", 0.6837, 0.25, 0.6581], ["O", "2e", 0.3431, 0.25, 0.5643], ["O", "2e", 0.357, 0.25, 0.1363], ["O", "2e", 0.9853, 0.25, 0.8329]], "relaxed_in": "r²SCAN", "starting_structure": "a calculated one from the Alexandria database"}, "values": {"refractive_index_at_long_wavelengths": 1.91, "electronic_permittivity": 3.64, "refractive_index_at_589_nm": 1.95, "refractive_index_at_589_nm_by_polarisation": {"at 37° from a": 1.92, "at 49° from c": 1.96, "along b": 1.96}, "birefringence_at_long_wavelengths": 0.037, "birefringence_at_589_nm": 0.04, "abbe_number": 34, "onset_of_direct_absorption_at_1_per_μm_eV": 4.52, "onset_above_band_gap_eV": 0.46, "onset_of_direct_absorption_at_10_per_μm_eV": 5.37, "direct_absorption_at_589_nm_per_μm": 0, "efficiency_of_an_ideal_solar_cell_0.5_μm_thick_by_direct_absorption_percent": 0.0}, "ground_state": {"method": "r²SCAN", "program": "our DFT code", "energy_above_hull_meV_per_atom": 18, "magnetic_order_without_4f_moments": "none"}, "notes_on_the_results": {"notes": ["Every transition is moved up by 0.92 eV, which makes the least direct gap 4.16 eV, as in HSE06. The band gap in HSE06 is 4.06 eV, and without phonons nothing is absorbed between the two.", "The transition across r²SCAN's least direct gap, at Γ, is forbidden or nearly so: its Kane energy 2|p|²/m is under 0.01 eV. The first transition at that point whose mean Kane energy is 1 eV or more lies 1.00 eV higher.", "Direct absorption that is under 1 per μm, but can still matter in a thick piece, begins at the least direct gap of 4.16 eV.", "Some polarisation reaches 1 per μm at 4.46 eV, and at 4.73 eV all of them do, a spread of 0.27 eV. The first polarisation lies at 8° from a and the last nearly perpendicular to the ab plane, 90° apart.", "Up to 11 eV, the mean ε₂, smoothed by 0.1 eV, has a peak of 5.4 at 8.5 eV.", "The onsets share the error of HSE06's gap. In our tests on crystals other than halides to which it gave 4 to 6 eV, HSE06 missed 14 measured band gaps by 0.4 eV on average, nearly always too narrow, and 28 edges of absorption by as much, either way."]}, "run_times": {"this_property": ["Our DFT code, HSE06 single point with band energies (12 atoms, 30 k-points, bands at 9 k-points): 67 s on 16 vCPUs (Intel Xeon).", "Our DFT code, r²SCAN single point with independent-particle optics, 2 runs (12 atoms, 80 k-points): 26 s (1 k-point for the optics, 41 empty bands) and 5.0 min (61 empty bands, k·p interpolation between the k-points) on 4 vCPUs (Intel Xeon).", "Together these used 39 vCPU-minutes."]}}